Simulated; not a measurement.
{"formula": "C9H14O4S", "space_group": "P-1", "property": "orbital make-up of the electronic states", "method": {"name": "r²SCAN+rVV10, with Löwdin's projections of the states", "program": "our DFT code", "known_error": "In our tests on 61 crystals, our DFT code and VASP agreed within 0.05 eV on a centre and 1 point on a share nine times in ten, but another choice of orbitals often changes a share by 10 to 60% of itself, and typically moves a centre by 0.1 eV, or by 0.3 for an early metal's d and 0.7 for a metal's p."}, "notes": ["Our DFT code projects the states on free atoms' orbitals, made orthogonal by Löwdin's method, and our own script averages over energy, so counts and shares are approximate.", "A shell's centre is the mean energy of the middle 80% of its filled states, over all its element's atoms, and its marks are the means around their 10% and 90% points. Its count includes its share of the bonds, so a formally empty shell has one too.", "What a shell has below the lowest energy that is counted, as in the 2s bands of N, O and F, is left out, so its count can be short.", "Energies are from the valence-band top, and states are counted down to −12 eV. A shell may have gaps between its marks, so its centre is a mean and needn't be a level. Weight in a distant band can pull a mark far out, and the centre too.", "The shares of the highest filled and the lowest empty state are means over any states that are degenerate with them. Those within 0.3 eV can differ, since a flatter band nearby can outweigh that state.", "The rest of the states lies in shells that aren't named, such as most elements' outer s, or in no orbital, as between the atoms.", "The remaining notes are on the crystal's structure and ground state.", "In a crystal of molecules, the gap in r²SCAN+rVV10 was typically 35 to 45% narrower than by G₀W₀ in our tests."], "structure": {"cell": {"a": 5.714, "b": 7.597, "c": 11.883, "alpha": 84.86, "beta": 78.42, "gamma": 71.21}, "sites": [["C", "2i", 0.0352, 0.2644, 0.1147], ["C", "2i", 0.0826, 0.1506, 0.7926], ["C", "2i", 0.2285, 0.7414, 0.8303], ["C", "2i", 0.2531, 0.7164, 0.4505], ["C", "2i", 0.2544, 0.8312, 0.708], ["C", "2i", 0.2873, 0.0184, 0.7154], ["C", "2i", 0.3068, 0.8657, 0.9016], ["C", "2i", 0.3211, 0.0379, 0.8369], ["C", "2i", 0.4154, 0.5448, 0.8314], ["H", "2i", 0.0326, 0.3173, 0.0262], ["H", "2i", 0.0898, 0.8804, 0.1722], ["H", "2i", 0.0893, 0.3584, 0.161], ["H", "2i", 0.0622, 0.2969, 0.7772], ["H", "2i", 0.1779, 0.1285, 0.1121], ["H", "2i", 0.202, 0.8545, 0.4101], ["H", "2i", 0.2458, 0.6133, 0.3942], ["H", "2i", 0.3642, 0.4548, 0.7805], ["H", "2i", 0.3936, 0.0701, 0.6418], ["H", "2i", 0.4382, 0.6792, 0.474], ["H", "2i", 0.4162, 0.7429, 0.6516], ["H", "2i", 0.4143, 0.4876, 0.9188], ["H", "2i", 0.3928, 0.4557, 0.2053], ["H", "2i", 0.4402, 0.1104, 0.8586], ["O", "2i", 0.0327, 0.8639, 0.6539], ["O", "2i", 0.0919, 0.5319, 0.6282], ["O", "2i", 0.2224, 0.2124, 0.4565], ["O", "2i", 0.359, 0.82, 0.9963], ["S", "2i", 0.0228, 0.713, 0.573]], "relaxed_in": "r²SCAN+rVV10", "starting_structure": "a measured one from the Crystallography Open Database"}, "values": {"filled_shells": {"C 2p": {"electrons_per_atom": 2.9, "centre_eV": -4.66, "lower_mark_eV": -8.8, "upper_mark_eV": -1.8}, "H 1s": {"electrons_per_atom": 0.7, "centre_eV": -5.23, "lower_mark_eV": -9.5, "upper_mark_eV": -2.5}, "O 2p": {"electrons_per_atom": 4.6, "centre_eV": -3.86, "lower_mark_eV": -7.6, "upper_mark_eV": -1.3}, "S 3p": {"electrons_per_atom": 1.3, "centre_eV": -7.1, "lower_mark_eV": -8.7, "upper_mark_eV": -4.4}}, "shares_within_0.3_eV_of_the_valence_band_top_percent": {"O 2p": 62, "C 2p": 30, "H 1s": 4, "the rest": 4}, "shares_within_0.3_eV_of_the_conduction_band_bottom_percent": {"C 2p": 62, "O 2p": 26, "H 1s": 4, "the rest": 8}, "shares_of_the_highest_filled_state_percent": {"O 2p": 62, "C 2p": 30, "H 1s": 4, "the rest": 3}, "shares_of_the_lowest_empty_state_percent": {"C 2p": 63, "O 2p": 25, "H 1s": 4, "the rest": 8}}, "ground_state": {"method": "r²SCAN+rVV10", "program": "our DFT code", "energy_above_hull_meV_per_atom": 199, "magnetic_order": "none"}, "notes_on_the_results": {"notes": ["The remaining notes are on the crystal's structure and ground state.", "Its volume ends 8% smaller than in the measured structure from which it began. The calculation leaves out thermal and zero-point expansion."]}, "run_times": {"this_property": ["Our DFT code, r²SCAN+rVV10 single point with density of states (56 atoms, 60 k-points, 440-point k-mesh for the density of states): 4.1 min on 16 vCPUs (Intel Xeon)."]}}